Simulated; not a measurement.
{"formula": "BaSrTe2", "space_group": "R-3m", "property": "electronic permittivity and Born charges", "method": {"name": "HSE06 perturbation theory, with the ions held, on the structure from r²SCAN+rVV10", "program": "dft", "known_error": "In our tests of HSE06 on 19 crystals without moments, the electronic permittivity was typically 2% from the measured one, and at worst 35% too low."}, "notes": ["The indices and the reflectance, at normal incidence, hold well below the gap and above the vibrations, and the polarisability is by Clausius and Mossotti's relation. A single permittivity is a mean over directions, and the single index and the reflectance follow from the mean electronic permittivity. The principal indices are listed lowest first, and the birefringence is their spread.", "Tensors have x along a and y in the plane of a and b, and a Born tensor is that of the atom at its site's listed position, with a row for each direction of the field.", "The structure's stability wasn't tested in HSE06.", "The values leave out spin–orbit coupling.", "The remaining notes are on the crystal's structure and ground state.", "The gap in r²SCAN+rVV10 is typically 20 to 30% too narrow, by our tests.", "With spin–orbit coupling a gap in r²SCAN+rVV10 is usually too narrow, so it needn't be nearer the real one than the gap without."], "caution": "Some of these results are doubtful; see the notes after them.", "structure": {"cell": {"a": 4.836, "c": 23.716}, "sites": [["Ba", "3a", 0, 0, 0], ["Sr", "3b", 0, 0, 0.5], ["Te", "6c", 0, 0, 0.2457]], "relaxed_in": "r²SCAN+rVV10", "starting_structure": "a calculated one from the Alexandria database"}, "values": {"electronic_permittivity": 5.3, "refractive_index": 2.3, "principal_refractive_indices": [2.3, 2.3, 2.304], "birefringence": 0.004, "reflectance_below_the_gap": 0.155, "electronic_polarisability_Å3_per_formula_unit": 22.5, "electronic_permittivity_tensor": [[5.29, 0, 0], [0, 5.29, 0], [0, 0, 5.31]], "born_charges_e": [{"site": "Ba", "mean": 2.52, "tensor": [[2.49, 0, 0], [0, 2.49, 0], [0, 0, 2.58]]}, {"site": "Sr", "mean": 2.38, "tensor": [[2.4, 0, 0], [0, 2.4, 0], [0, 0, 2.32]]}, {"site": "Te", "mean": -2.45}]}, "ground_state": {"method": "r²SCAN+rVV10", "program": "dft", "energy_above_hull_meV_per_atom": 7, "magnetic_order": "none"}, "notes_on_the_results": {"notes": ["Those differ slightly, which adds to the error of any difference between the runs, and can by itself fail a check.", "The field's k-mesh was a little too coarse. So HSE06's response is corrected by two thirds of the change that r²SCAN shows from that mesh to a converged one, since HSE06's electronic permittivity changed by about that share in our tests. Uncorrected, the mean electronic permittivity is 5.18."]}, "run_times": {"this_property": ["HSE06 single point (4 atoms, 32 k-points): 8 s on 16 vCPUs (AMD EPYC).", "HSE06 DFPT permittivity and Born charges with their ground state (4 atoms, 32 k-points): 1.7 min on 16 vCPUs (AMD EPYC).", "r²SCAN DFPT permittivity and Born charges with their ground state (4 atoms, 32 k-points): 28 s on 4 vCPUs (AMD EPYC).", "r²SCAN DFPT permittivity and Born charges with their ground state (4 atoms, 108 k-points, further k-points of its own for the field's response): 27 s on 4 vCPUs (AMD EPYC).", "Together these used 33 vCPU-minutes."]}}